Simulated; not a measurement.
{"formula": "Ba2NiPuO6", "space_group": "Fm-3m", "property": "effective masses", "method": {"name": "r²SCAN+U without spin–orbit coupling or phonons, as the bare bands' conductivity masses, averaged over each edge's carriers at 300 K", "program": "The DFT code and BoltzTraP2 26.3.1", "known_error": "We have no test on magnets or on bands as narrow as its electrons', whose masses depend strongly on the functional and the U, and whose real carriers often hop as small polarons."}, "notes": ["The distance to the next band is the least at one k-point, among the states within 0.1 eV of the edge.", "The masses are averaged over magnetic domains.", "A density-of-states mass is that of one band with both spins which would hold as many carriers.", "The moments are held in their order, which a real crystal may have lost at 300 K. Another order, even of nearly the same energy, can halve or double a heavy mass.", "These masses can depend strongly on the U, and with the same U two codes differed by a quarter in one of our tests. Real carriers in such a crystal may hop as small polarons, which are left out.", "In reality an actinide's 5f bands are much changed by spin–orbit coupling and by correlation, which are left out, so the figures for any edge that is made of them are only a rough guide.", "Coordinates of k are in the reciprocal axes of the conventional cell.", "The remaining notes are on the crystal's structure and ground state.", "A partly filled 5f shell has several states in r²SCAN, and a calculation can end in one that is up to 0.1 eV per atom above the lowest, with another gap and another ranking of the magnetic orders.", "r²SCAN puts the filled 5f levels of plutonium too high and the empty ones too low, so the real gap may be much wider than r²SCAN's, as it was by 1.5 to 2 eV in our tests of three dioxides.", "With spin–orbit coupling a gap in r²SCAN+U is usually too narrow, so it needn't be nearer the real one than the gap without.", "r²SCAN+U can choose the wrong magnetic order, or give one to a crystal that really has none."], "caution": "Some of these results are doubtful; see the notes after them.", "structure": {"cell": {"a": 8.291}, "sites": [["Ba", "8c", 0.25, 0.25, 0.25], ["Ni", "4a", 0, 0, 0], ["Pu", "4b", 0.5, 0.5, 0.5], ["O", "24e", 0.2506, 0, 0]], "relaxed_in": "r²SCAN+U (U = 2.4 eV on Ni)", "starting_structure": "a calculated one from the Alexandria database"}, "values": {"electron_mass_mₑ": 12, "electron_density_of_states_mass_mₑ": 15, "effective_density_of_conduction_states_at_300_K_per_cm3": 1.5e+21, "conduction_bottom_at": "X", "distance_to_the_next_conduction_band_of_its_spin_eV": 0.0, "distance_to_the_conduction_bottom_of_the_other_spin_eV": 0.71, "hole_mass_mₑ": 2.9, "hole_density_of_states_mass_mₑ": 1.7, "effective_density_of_valence_states_at_300_K_per_cm3": 5.5e+19, "valence_top_at": "L", "distance_to_the_next_valence_band_of_its_spin_eV": 1.01, "distance_to_the_valence_top_of_the_other_spin_eV": 1.37}, "ground_state": {"method": "r²SCAN+U", "program": "dft", "energy_above_hull_meV_per_atom": 0, "magnetic_order": "ferromagnetic"}, "notes_on_the_results": {"notes": ["HSE06 puts the conduction bottom at L, so the electrons' masses may differ from these.", "HSE06 puts the valence top near k = (0.5, 0, 0), so the holes' masses may differ from these.", "The gap of these bands, 0.67 eV, is well under HSE06's, 2.50, so their edges may be other states than the real ones, or have other shapes.", "The remaining notes are on the crystal's structure and ground state.", "The ground state's moments on plutonium are the spins alone, without the orbital moments that spin–orbit coupling brings. The real moments on plutonium, and their order, may be quite different, or they may vanish.", "A distortion to a lower symmetry strains the crystal by up to 0.4%, which is averaged out in the structure that is given."]}, "run_times": {"this_property": ["r²SCAN+U single point with band energies, 5 runs (10 atoms, 320 k-points, spin-polarised): from 10 s (bands at 44 k-points) to 43 s (bands at 258 k-points) on 16 vCPUs, summing to 2.2 min.", "r²SCAN+U single point with band energies (10 atoms, 320 k-points, bands at 1 k-point, spin-polarised): 38 s on 4 vCPUs (Intel Xeon).", "BoltzTraP2, band interpolation and Boltzmann transport (10 atoms, 4 bands, 413 irreducible k-points): 7 s on 4 vCPUs (AMD EPYC).", "Together these used 39 vCPU-minutes."]}}